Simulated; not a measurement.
{"formula": "PbWO4", "space_group": "I4_1/a", "property": "the band gap in LAK, TASK, mTASK or HLE17, semilocal stand-ins for a hybrid", "method": {"name": "a meta-GGA made for gaps, starting from the crystal as relaxed in r²SCAN", "program": "VASP 6.6.1", "settings": {"functional": "LAK"}, "run_in": "LAK", "in_general": "Each meta-GGA is self-consistent on the ground state's structure and magnetic order, without spin–orbit coupling. In our tests against measured gaps, mean errors for s–p semiconductors and wide-gap insulators were: TASK +0.1 and −0.5 eV, mTASK +0.4 and +0.5, LAK −0.2 and −2.4, HLE17 −0.3 and −1.7, and r²SCAN −0.6 and −2.5. All were low for oxides with empty d shells, and TASK averaged −0.7 in oxides and fluorides. VASP gives the levels, and our own scripts find the band edges. Any check in GPAW calls Libxc through a wrapper of our own for LAK and HLE17, and makes some of its PAW files afresh."}, "structure": {"origin_choice": 2, "cell": {"a": 5.482, "c": 12.029}, "sites": [["Pb", "4a", 0, 0.25, 0.125], ["W", "4b", 0, 0.25, 0.625], ["O", "16f", 0.1412, 0.0182, 0.7073]], "relaxed_in": "r²SCAN", "starting_structure": "a measured one from the Crystallography Open Database"}, "values": {"band_gap_in_LAK_in_eV": 3.88, "excess_of_the_least_direct_gap_over_the_band_gap_in_LAK_in_eV": 0.11}, "notes_on_the_results": {"notes": ["Band gap in LAK, by VASP, on the structure that r²SCAN gave: 3.88 eV, indirect, from a point near k = (0.33, 0.39, 0) to a point near k = (0.47, 0.02, 0). The least direct gap is 3.99 eV, at a point near k = (0.46, 0.01, 0). Here k is in the reciprocal axes of the conventional cell.", "Band gap in r²SCAN itself, by our DFT code in the ground state: 3.67 eV, indirect, from a point near k = (0.34, 0.4, 0) to a point near k = (0.48, 0.02, 0)."]}, "run_times": {"this_calculation": ["VASP, LAK ground state and band-edge search (12 atoms, 75 k-points): 3.2 min on 16 vCPUs (AMD EPYC)."]}}